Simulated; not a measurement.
{"formula": "Mg3Hf2TiN6", "space_group": "C2/m", "property": "effective masses", "method": {"name": "r²SCAN without spin–orbit coupling or phonons, as the bare bands' conductivity masses, averaged over each edge's carriers at 300 K", "program": "The DFT code and BoltzTraP2 26.3.1", "known_error": "In our tests against HSE06 with spin–orbit coupling, r²SCAN's mean masses were 8% off for the electrons of 12 semiconductors and 13% off for the holes of nine, which were mostly too light."}, "notes": ["A carrier's mass is the harmonic mean over directions.", "The distance to the next band is the least at one k-point, among the states within 0.1 eV of the edge.", "Coordinates of k are in the reciprocal axes of the conventional cell."], "structure": {"cell": {"a": 13.595, "b": 3.129, "c": 6.229, "beta": 102.96}, "sites": [["Mg", "2a", 0, 0, 0], ["Mg", "4i", 0.3371, 0, 0.6676], ["Hf", "4i", 0.3352, 0, 0.172], ["Ti", "2c", 0, 0, 0.5], ["N", "4i", 0.1592, 0, 0.5844], ["N", "4i", 0.1681, 0, 0.0772], ["N", "4i", 0.498, 0, 0.2674]], "relaxed_in": "r²SCAN", "starting_structure": "a calculated one from the Alexandria database"}, "values": {"electron_mass_mₑ": 0.5, "electron_masses_by_direction_mₑ": {"along b": 0.33, "at 3° from c": 0.43, "at 3° from the normal to the bc plane": 1.4}, "electron_density_of_states_mass_mₑ": 0.76, "effective_density_of_conduction_states_at_300_K_per_cm3": 1.6e+19, "conduction_bottom_at": "zone-boundary point k = (1, 0, 0)", "distance_to_the_next_conduction_band_eV": 0.94, "hole_mass_mₑ": 0.65, "hole_masses_by_direction_mₑ": {"at 24° from [101]": 0.45, "along b": 0.53, "at 18° from [10−1]": 1.8}, "hole_density_of_states_mass_mₑ": 1.1, "effective_density_of_valence_states_at_300_K_per_cm3": 2.7e+19, "valence_top_at": "Γ", "distance_to_the_next_valence_band_eV": 0.0}, "ground_state": {"method": "r²SCAN", "program": "dft", "energy_above_hull_meV_per_atom": 25, "magnetic_order": "none"}, "notes_on_the_results": {"notes": ["The remaining notes are on the crystal's structure and ground state.", "At its size, the gap in r²SCAN is typically 20 to 40% too narrow, by our tests, and can be under half the real one."]}, "run_times": {"this_property": ["r²SCAN single point with band energies, 5 runs (12 atoms, 80 k-points): from 6 s (bands at 128 k-points) to 13 s (bands at 320 k-points) on 16 vCPUs (AMD EPYC), summing to 49 s.", "BoltzTraP2, band interpolation and Boltzmann transport (12 atoms, 4 bands, 638 irreducible k-points): 8 s on 4 vCPUs (Intel Xeon).", "Together these used 14 vCPU-minutes."]}}